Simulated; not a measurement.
{"material": "amorphous Y₀.₉Ta₀.₁O₁.₆ on GaN", "family": "amorphous insulators on GaN and silicon carbide", "design": {"channel": "GaN", "host": "Y", "guest": "Ta", "share": 0.1, "nitrogen": 0}, "what": "one cell of amorphous Y₀.₉Ta₀.₁O₁.₆", "formula": "Ta4Y34O61", "method": "Quenched from the melt with the learned potential PET-MAD, which also gave the vibrations, and relaxed with its cell in r²SCAN (our DFT code). The gap with vibrations is from one snapshot, so its difference from the gap at rest is noisy. A gap is at Γ. It passes over one filled level for every 20 anions, and up to as many empty ones that are spread over fewer than ten atoms. The optical permittivity is from r²SCAN in VASP.", "check_against_measurements": {"summary": "Barriers for holes were compared with 18 photoemission values from three groups, mostly of simple oxides on GaN. A change of insulator within one group's values was 0.63 eV off, against 1.03 eV for predicting no change, but among the metal oxides alone it was hardly better than predicting no change. Barriers for electrons failed the same check (1.6 eV off, no better than no change), and oxynitrides, the interface's own dipole and the other properties are unchecked.", "properties": {"barrier for holes": {"bar": "missed, with an error in a change of 0.63 eV, where 0.5 was allowed and predicting no change gives 1.03", "least_change_taken_as_resolved": "0.65 eV"}}, "failed": {"barrier for electrons": "an error in a change of 1.63 eV, against a bar of 0.50 and 1.60 for predicting no change"}}, "known_limit": "Against 12 measured cases on GaN and SiC, ten of this method's conduction edges were within about 0.8 eV, as often high as low. MgO's was about 3 eV too low, and that of an oxide of Al and Ti 1.5 eV too high. So a change in the barrier for electrons between insulators was no better than predicting none.", "caveats": ["By our own rule, a cell is partly crystallised if its cations' strongest Bragg peak is over half a perfect crystal's. Glassy ones have 0.15 to 0.4 of it, and some lie between.", "The hybrid's gaps of these glasses can miss those of real films by about 2 eV either way. Silica's is 9.9 eV against a measured 8.9 (Afanas'ev and Stesmans, 2000), and MgO's barriers on GaN are 2.3 eV for holes and 0.1 for electrons, against a measured 1.2 and 2.8 (Supardan and colleagues, 2019)."], "quench_ps": 14.1, "partly_crystallised": false, "density_g_cm3": 5.257, "optical_permittivity_zz": 3.77, "gap_ev": {"r2scan": 4.122, "hse06": 5.097, "dielectric_dependent_pbe0": 5.968, "dielectric_dependent_pbe0_with_vibrations": 5.792}, "cations": {"Ta": {"anions_around": 5.75, "median_bond_angstrom": 1.961}, "Y": {"anions_around": 6.176, "median_bond_angstrom": 2.282}}, "largest_force_left_ev_angstrom": 0.044, "structure_from_learned_potential": {"lattice_angstrom": [[11.46, 0.0, 0.0], [0.0, 11.46, 0.0], [0.0, 0.0, 11.46]], "sites_fractional": [["O", 0.135, 0.3378, 0.2963], ["Y", 0.1133, 0.9326, 0.7268], ["O", 0.0442, 0.36, 0.8276], ["O", 0.5209, 0.5328, 0.5563], ["Y", 0.2317, 0.4539, 0.4287], ["Y", 0.9732, 0.2437, 0.2245], ["O", 0.3757, 0.0161, 0.1098], ["Y", 0.8363, 0.0831, 0.7524], ["O", 0.2299, 0.5983, 0.5528], ["O", 0.719, 0.4267, 0.4972], ["Y", 0.5053, 0.8751, 0.0748], ["O", 0.0244, 0.7951, 0.8809], ["O", 0.7202, 0.8835, 0.4057], ["O", 0.2575, 0.2742, 0.9181], ["O", 0.0149, 0.7812, 0.6383], ["Y", 0.8413, 0.8288, 0.5525], ["Y", 0.6055, 0.3447, 0.9271], ["Y", 0.8566, 0.9709, 0.2925], ["O", 0.5032, 0.4883, 0.0231], ["Y", 0.286, 0.1591, 0.5765], ["O", 0.212, 0.8022, 0.3069], ["O", 0.7011, 0.3945, 0.0882], ["Y", 0.8923, 0.5081, 0.4505], ["Ta", 0.2539, 0.2246, 0.2732], ["O", 0.7899, 0.967, 0.9098], ["O", 0.2625, 0.0682, 0.3377], ["O", 0.321, 0.276, 0.4167], ["O", 0.8907, 0.3103, 0.396], ["O", 0.3557, 0.5159, 0.2958], ["Y", 0.69, 0.5791, 0.6342], ["Y", 0.3974, 0.6488, 0.6204], ["O", 0.9012, 0.6003, 0.151], ["Y", 0.3955, 0.1341, 0.9191], ["O", 0.5178, 0.7397, 0.7476], ["O", 0.6223, 0.2788, 0.3024], ["O", 0.0605, 0.5797, 0.3847], ["O", 0.001, 0.3376, 0.0684], ["O", 0.7747, 0.226, 0.8693], ["O", 0.102, 0.2148, 0.5466], ["Y", 0.6145, 0.0231, 0.51], ["Y", 0.9627, 0.9373, 0.9927], ["Y", 0.47, 0.6283, 0.9054], ["Ta", 0.7135, 0.2758, 0.4376], ["O", 0.992, 0.8891, 0.1719], ["O", 0.8845, 0.0967, 0.1284], ["O", 0.3916, 0.5204, 0.7728], ["Y", 0.1263, 0.7493, 0.49], ["O", 0.9948, 0.0933, 0.3561], ["Y", 0.958, 0.6508, 0.7673], ["Y", 0.5025, 0.3617, 0.6536], ["O", 0.0108, 0.0604, 0.8509], ["O", 0.7175, 0.9569, 0.6642], ["O", 0.4798, 0.7862, 0.5046], ["O", 0.5541, 0.1883, 0.0285], ["O", 0.1672, 0.9024, 0.005], ["O", 0.2359, 0.8882, 0.5693], ["O", 0.4576, 0.79, 0.2469], ["Y", 0.5133, 0.1221, 0.2108], ["Y", 0.6077, 0.7271, 0.3701], ["O", 0.2568, 0.7936, 0.7974], ["O", 0.8988, 0.5152, 0.639], ["O", 0.5113, 0.0146, 0.3569], ["Ta", 0.9592, 0.1578, 0.5074], ["O", 0.4324, 0.0307, 0.5757], ["O", 0.3075, 0.3365, 0.6363], ["Y", 0.3974, 0.9138, 0.7192], ["O", 0.9588, 0.0191, 0.6021], ["Y", 0.0857, 0.2178, 0.9497], ["Y", 0.2322, 0.414, 0.7917], ["O", 0.8592, 0.2353, 0.6251], ["Y", 0.7291, 0.1104, 0.0239], ["O", 0.6021, 0.2223, 0.5468], ["O", 0.6618, 0.4373, 0.7613], ["O", 0.8683, 0.5386, 0.9034], ["Y", 0.0165, 0.7135, 0.2431], ["O", 0.6229, 0.7309, 0.9824], ["Y", 0.3161, 0.6724, 0.2043], ["O", 0.3827, 0.2713, 0.1872], ["Y", 0.3681, 0.9093, 0.411], ["O", 0.7853, 0.7269, 0.7218], ["O", 0.6277, 0.5891, 0.2382], ["O", 0.1363, 0.5919, 0.8737], ["O", 0.2692, 0.0544, 0.759], ["O", 0.1432, 0.152, 0.1481], ["Y", 0.6666, 0.8416, 0.8221], ["Y", 0.8602, 0.3758, 0.7718], ["Y", 0.1892, 0.9675, 0.1837], ["Y", 0.5261, 0.4304, 0.2065], ["O", 0.7786, 0.1147, 0.4298], ["Ta", 0.1871, 0.7466, 0.9418], ["O", 0.1416, 0.6622, 0.0961], ["O", 0.7686, 0.6589, 0.476], ["O", 0.5004, 0.9567, 0.8795], ["O", 0.6451, 0.9871, 0.1441], ["O", 0.4859, 0.2533, 0.8058], ["Y", 0.0156, 0.5125, 0.0179], ["O", 0.3484, 0.7302, 0.0141], ["Y", 0.7294, 0.5778, 0.0743], ["O", 0.9593, 0.8225, 0.3969]]}, "structure_after_r2scan": {"lattice_angstrom": [[11.499, 0.275, 0.094], [0.275, 11.395, -0.146], [0.094, -0.146, 11.394]], "sites_fractional": [["O", 0.1384, 0.3356, 0.2954], ["Y", 0.1066, 0.9299, 0.7186], ["O", 0.0564, 0.3562, 0.8277], ["O", 0.5241, 0.5602, 0.5508], ["Y", 0.2314, 0.4529, 0.4305], ["Y", 0.9835, 0.2511, 0.2189], ["O", 0.441, 0.0083, 0.0904], ["Y", 0.8278, 0.0833, 0.7448], ["O", 0.246, 0.6109, 0.5333], ["O", 0.7129, 0.4228, 0.5132], ["Y", 0.5536, 0.8729, 0.1473], ["O", 0.0335, 0.8001, 0.8706], ["O", 0.7017, 0.8641, 0.4029], ["O", 0.2621, 0.2598, 0.9296], ["O", 0.0112, 0.7757, 0.634], ["Y", 0.8351, 0.8246, 0.5548], ["Y", 0.605, 0.347, 0.9173], ["Y", 0.8293, 0.9588, 0.2961], ["O", 0.5317, 0.4967, 0.0318], ["Y", 0.2739, 0.1756, 0.577], ["O", 0.1955, 0.8078, 0.3027], ["O", 0.7297, 0.3609, 0.078], ["Y", 0.886, 0.5008, 0.4567], ["Ta", 0.2591, 0.2184, 0.2667], ["O", 0.7792, 0.9876, 0.9098], ["O", 0.2508, 0.0635, 0.3327], ["O", 0.3263, 0.2728, 0.4109], ["O", 0.8818, 0.3013, 0.3906], ["O", 0.3508, 0.5139, 0.2882], ["Y", 0.6864, 0.5948, 0.6599], ["Y", 0.3869, 0.6614, 0.639], ["O", 0.9009, 0.5744, 0.1572], ["Y", 0.4161, 0.1298, 0.9293], ["O", 0.5431, 0.7228, 0.7546], ["O", 0.6198, 0.2861, 0.3104], ["O", 0.0538, 0.5737, 0.3915], ["O", 0.0125, 0.3354, 0.0626], ["O", 0.7763, 0.2355, 0.8584], ["O", 0.0917, 0.2132, 0.5254], ["Y", 0.6006, 0.015, 0.5045], ["Y", 0.9475, 0.9351, 0.9856], ["Y", 0.4843, 0.6394, 0.9153], ["Ta", 0.7096, 0.2735, 0.4467], ["O", 0.9507, 0.8698, 0.165], ["O", 0.9365, 0.1062, 0.0897], ["O", 0.3979, 0.5286, 0.7811], ["Y", 0.1207, 0.7483, 0.4817], ["O", 0.9862, 0.08, 0.3363], ["Y", 0.9629, 0.6517, 0.7672], ["Y", 0.5023, 0.3779, 0.6499], ["O", 0.0005, 0.0548, 0.8377], ["O", 0.7132, 0.9585, 0.6559], ["O", 0.4722, 0.8102, 0.532], ["O", 0.5689, 0.1927, 0.0218], ["O", 0.154, 0.8947, 0.0301], ["O", 0.2292, 0.8821, 0.5619], ["O", 0.4511, 0.7715, 0.2729], ["Y", 0.5328, 0.1324, 0.2075], ["Y", 0.591, 0.6939, 0.4047], ["O", 0.2661, 0.7969, 0.8009], ["O", 0.9023, 0.513, 0.6429], ["O", 0.5114, 0.9998, 0.3322], ["Ta", 0.9526, 0.1494, 0.496], ["O", 0.4147, 0.045, 0.5522], ["O", 0.3015, 0.3588, 0.6279], ["Y", 0.3855, 0.9281, 0.6974], ["O", 0.9568, 0.0143, 0.5908], ["Y", 0.0908, 0.2004, 0.9449], ["Y", 0.2529, 0.4048, 0.8104], ["O", 0.8533, 0.2345, 0.6144], ["Y", 0.7586, 0.1559, 0.0332], ["O", 0.5945, 0.221, 0.5506], ["O", 0.659, 0.4434, 0.7633], ["O", 0.8711, 0.5371, 0.9029], ["Y", 0.0023, 0.6999, 0.2412], ["O", 0.6253, 0.7469, 0.0031], ["Y", 0.3051, 0.6759, 0.2026], ["O", 0.3876, 0.2658, 0.1793], ["Y", 0.3582, 0.9107, 0.4038], ["O", 0.7918, 0.7381, 0.7343], ["O", 0.6318, 0.571, 0.2521], ["O", 0.1433, 0.5903, 0.8713], ["O", 0.2476, 0.0624, 0.7402], ["O", 0.1564, 0.1509, 0.1453], ["Y", 0.6573, 0.861, 0.8292], ["Y", 0.8724, 0.3765, 0.772], ["Y", 0.1202, 0.974, 0.2127], ["Y", 0.5146, 0.4307, 0.214], ["O", 0.7716, 0.1046, 0.432], ["Ta", 0.1875, 0.7479, 0.9433], ["O", 0.1332, 0.6568, 0.0955], ["O", 0.7641, 0.6529, 0.4912], ["O", 0.5026, 0.983, 0.8271], ["O", 0.6959, 0.015, 0.1645], ["O", 0.4696, 0.2789, 0.8058], ["Y", 0.0242, 0.5062, 0.0096], ["O", 0.3403, 0.7159, 0.0171], ["Y", 0.7333, 0.5523, 0.0824], ["O", 0.9495, 0.8188, 0.3949]]}, "run_times": ["r²SCAN and HSE06 on the channel's crystal in our DFT code (4 atoms): 11 s on 16 vCPUs (Intel Xeon).", "melt, quench and vibrations of the glass with PET-MAD, 6 runs (99 atoms): 1,136 to 1,350 s each on 4 vCPUs (AMD EPYC, Intel Xeon).", "r²SCAN relaxation of the glass in our DFT code, 6 runs (99 atoms): 85 to 481 s each on 16 vCPUs (AMD EPYC, Intel Xeon).", "levels of the glass in our DFT code, once with HSE06 and twice with dielectric-dependent PBE0, 6 runs (99 atoms): 173 to 335 s each on 16 vCPUs (AMD EPYC).", "melt and quench of the insulator on the channel with PET-MAD, 10 runs (281 atoms): 1,402 to 5,610 s each on 16 vCPUs (AMD EPYC).", "r²SCAN relaxation of the stack in our DFT code, 10 runs (371 atoms): 332 to 709 s each on 16 vCPUs (AMD EPYC, Intel Xeon)."]}